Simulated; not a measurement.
{"formula": "Ni2Ir", "space_group": "Cmcm", "property": "electric field gradients and quadrupole couplings", "method": {"name": "r²SCAN", "program": "our DFT code", "known_error": "These runs use our DFT code's usual PAW data, as the ground state did."}, "notes": ["The gradients are for atoms at rest. Vzz is the tensor's principal value of largest size. A coupling is the size of eQVzz/h, for the isotope's tabulated quadrupole moment Q (Stone, IAEA, INDC(NDS)-0833, 2021). A site's number counts its element's sites in the structure's order.", "Spin–orbit coupling is left out, which can move the gradients at and beside Ir. In our tests it moved some heavy elements' by next to nothing, and Bi's in Bi₂Se₃ by over half.", "The gradients are those of the magnetic state, whose order, uneven filling of the orbitals or slight distortion can give a site a gradient or an asymmetry that the structure's symmetry forbids. Where it makes a site's atoms differ, the largest is given. An NQR line leaves out the hyperfine field of that order, which would split it.", "The remaining notes are on the crystal's structure and ground state.", "r²SCAN can give a metal moments that are too large, or that the real one lacks, and can choose the wrong order."], "caution": "Some of these results are doubtful; see the notes after them.", "values": {"sites": {"Ni1": {"Vzz_1e21_V_per_m2": -0.35, "asymmetry": 0.3, "isotope": "61Ni", "quadrupole_coupling_size_MHz": 1.36, "highest_NQR_line_MHz": 0.689}, "Ni2": {"Vzz_1e21_V_per_m2": -1.53, "asymmetry": 0.08, "isotope": "61Ni", "quadrupole_coupling_size_MHz": 6.0, "highest_NQR_line_MHz": 3.0}, "Ir": {"Vzz_1e21_V_per_m2": 1.71, "asymmetry": 0.98, "isotope": "191Ir", "quadrupole_coupling_size_MHz": 33.8, "highest_NQR_line_MHz": 19.4}}}, "structure": {"cell": {"a": 3.611, "b": 10.932, "c": 3.621}, "sites": [["Ni", "4c", 0, 0.0852, 0.25], ["Ni", "4c", 0, 0.7518, 0.25], ["Ir", "4c", 0, 0.4137, 0.25]], "relaxed_in": "r²SCAN", "starting_structure": "a calculated one from the Alexandria database"}, "ground_state": {"method": "r²SCAN", "program": "our DFT code", "energy_above_hull_meV_per_atom": 47, "magnetic_order": "ferromagnetic"}, "notes_on_the_results": {"notes": ["By Löwdin's projections in our DFT code, Ir's d orbitals hold 8.03 electrons, and dxy + dx²−y² − (dxz + dyz)/2 − dz² is −0.09, with z along the axis of Vzz. These counts move charge from anions to cations, so they compare only between sites with like neighbours, and to about 0.03 electron. A positive imbalance makes Vzz more positive, but uneven p orbitals, which aren't counted, often outweigh it.", "The gradient at Ir is less sure than the known error says.", "The gradient at Ni1 and Ni2 is less sure than the known error says. In our repeats of gradients over 0.3 × 10²¹ V/m² that passed our other checks, our DFT code's and VASP's sizes differed by over a quarter at 17 of 48 sites of Ni, against 4% of the sites of most other elements.", "At Ni1 and Ni2, a coarser mesh of k-points may change the gradient by up to a quarter, or by 0.04 × 10²¹ V/m² where it is small.", "Where the asymmetry is near 1, Vzz's sign and axis say little."]}, "run_times": {"this_property": ["Our DFT code, r²SCAN single point with electric field gradients (6 atoms, 5,616 k-points, spin-polarised): 55 s on 16 vCPUs (Intel Xeon).", "Our DFT code, r²SCAN single point with electric field gradients on a coarser k-mesh as a check (6 atoms, 2,700 k-points, spin-polarised): 61 s on 16 vCPUs (Intel Xeon).", "Our DFT code, r²SCAN single point (6 atoms, 1,344 k-points, spin-polarised): 91 s on 4 vCPUs (AMD EPYC).", "Together these used 37 vCPU-minutes."]}}